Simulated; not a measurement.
{"material": "amorphous Ti₀.₉Sc₀.₁O₁.₉₅ on GaAs", "family": "amorphous insulators on silicon, germanium and other cubic channels", "design": {"channel": "GaAs", "host": "Ti", "guest": "Sc", "share": 0.1, "nitrogen": 0}, "what": "one cell of amorphous Ti₀.₉Sc₀.₁O₁.₉₅", "formula": "Sc4Ti32O70", "method": "Quenched from the melt with the learned potential PET-MAD, which also gave the vibrations, and relaxed with its cell in r²SCAN (our DFT code). The gap with vibrations is from one snapshot, so its difference from the gap at rest is noisy. A gap is at Γ. It passes over one filled level for every 20 anions, and up to as many empty ones that are spread over fewer than ten atoms. The number of empty levels that are passed over is 1 in r²SCAN, 1 in HSE06, and in dielectric-dependent PBE0 1 at rest and 4 in the snapshot. So those four gaps may not all end on the same level. With 1 empty level passed over in each, and the same filled ones, the gaps would be 3.37, 4.57, 5.10 and 4.59 eV. Our DFT code is version 0.2.0, and VASP is version 6.6.1, in our patched build r10. PET-MAD gives forces in two ways, as the gradient of its energy and by a quicker direct prediction, which needn't agree with it. This cell was quenched with the gradient, and the glasses in the method's own check against measurements with the direct forces. The optical permittivity is from r²SCAN in VASP.", "check_against_measurements": {"summary": "This method failed its check, against internal photoemission from one group on 12 channels and photoemission from seven groups on silicon. Between channels, a change in the insulator's conduction edge over the channel's valence edge was 0.68 eV off (root mean square), where 0.5 was allowed and predicting no change gives 0.70. A change of insulator was 0.69 eV off for electrons, against 0.64, and 0.87 for holes, against 0.92. Without silica, both were about twice as far off as predicting no change. Against internal photoemission, the conduction edges of insulators other than silica lay 0.5 eV too low on silicon, on average, and 0.5 eV too high on germanium. Barriers for holes were 0.7 eV too high on average, and Al₂O₃'s and HfO₂'s on silicon 0.9 to 2.3 eV too high. Nine of the alloy channels weren't compared, SiGe among them. The channel's gap, which the barrier for electrons subtracts, is unchecked, as are the density, the permittivity and the bonds.", "properties": {}}, "caveats": ["By our own rule, a cell is partly crystallised if its cations' strongest Bragg peak is over half a perfect crystal's. Glassy ones have 0.15 to 0.4 of it, and some lie between.", "The hybrid's gaps of these glasses can miss those of real films by about 2 eV either way. Silica's is 9.9 eV against a measured 8.9 (Afanas'ev and Stesmans, 2000)."], "quench_ps": 14.1, "partly_crystallised": false, "density_g_cm3": 3.372, "optical_permittivity_zz": 4.439, "gap_ev": {"r2scan": 3.372, "hse06": 4.574, "dielectric_dependent_pbe0": 5.103, "dielectric_dependent_pbe0_with_vibrations": 4.923}, "cations": {"Sc": {"anions_around": 6.0, "median_bond_angstrom": 2.087}, "Ti": {"anions_around": 5.438, "median_bond_angstrom": 1.93}}, "largest_force_left_ev_angstrom": 0.512, "structure_from_learned_potential": {"lattice_angstrom": [[11.279, 0.0, 0.0], [0.0, 11.279, 0.0], [0.0, 0.0, 11.279]], "sites_fractional": [["Ti", 0.1488, 0.5728, 0.5774], ["Ti", 0.5994, 0.2558, 0.6269], ["Sc", 0.9119, 0.1412, 0.0067], ["O", 0.7143, 0.3231, 0.5236], ["O", 0.5012, 0.3991, 0.5116], ["Ti", 0.1472, 0.9764, 0.4321], ["O", 0.9104, 0.2611, 0.8836], ["Ti", 0.1437, 0.792, 0.1931], ["O", 0.1107, 0.4025, 0.9079], ["O", 0.8107, 0.2371, 0.134], ["O", 0.8991, 0.0289, 0.71], ["O", 0.8327, 0.6966, 0.6602], ["O", 0.4503, 0.7246, 0.0295], ["Ti", 0.7157, 0.6065, 0.274], ["O", 0.1082, 0.2204, 0.7192], ["O", 0.212, 0.4372, 0.6853], ["O", 0.4856, 0.8342, 0.6224], ["O", 0.4286, 0.5524, 0.7177], ["O", 0.9289, 0.8492, 0.5376], ["Ti", 0.3704, 0.4429, 0.6152], ["O", 0.9264, 0.8078, 0.8183], ["Ti", 0.9197, 0.6605, 0.097], ["O", 0.0278, 0.557, 0.7169], ["O", 0.1125, 0.6296, 0.1813], ["O", 0.6973, 0.902, 0.6017], ["Ti", 0.9133, 0.6309, 0.7997], ["Ti", 0.4986, 0.696, 0.7317], ["Ti", 0.076, 0.3776, 0.7508], ["O", 0.8053, 0.5135, 0.8404], ["Sc", 0.0386, 0.5144, 0.3195], ["Ti", 0.395, 0.8825, 0.3294], ["O", 0.4384, 0.0223, 0.2575], ["O", 0.4318, 0.4906, 0.2409], ["O", 0.2867, 0.2036, 0.1506], ["O", 0.6331, 0.8953, 0.0486], ["O", 0.5991, 0.642, 0.5918], ["Ti", 0.6189, 0.7423, 0.0336], ["O", 0.0609, 0.2203, 0.0747], ["O", 0.2503, 0.6353, 0.9818], ["Ti", 0.8873, 0.6916, 0.5031], ["Ti", 0.5358, 0.9871, 0.6824], ["O", 0.2954, 0.9177, 0.4543], ["O", 0.9026, 0.3843, 0.3319], ["O", 0.6069, 0.6675, 0.8547], ["Ti", 0.8592, 0.3858, 0.1782], ["Ti", 0.1339, 0.5367, 0.0196], ["O", 0.3729, 0.7718, 0.7998], ["Ti", 0.9106, 0.3541, 0.5057], ["O", 0.36, 0.0192, 0.6912], ["O", 0.5127, 0.1525, 0.0507], ["Ti", 0.364, 0.1614, 0.7746], ["O", 0.6144, 0.6898, 0.1899], ["O", 0.5746, 0.2789, 0.2205], ["O", 0.8235, 0.5206, 0.5173], ["O", 0.685, 0.3493, 0.9391], ["Ti", 0.1929, 0.2789, 0.0173], ["Ti", 0.659, 0.2404, 0.057], ["O", 0.0365, 0.6386, 0.4568], ["O", 0.5272, 0.8182, 0.3878], ["O", 0.4121, 0.9495, 0.9635], ["O", 0.0094, 0.6382, 0.9466], ["O", 0.9954, 0.0004, 0.9515], ["O", 0.1173, 0.9931, 0.5943], ["Ti", 0.8015, 0.3307, 0.7987], ["O", 0.7287, 0.4729, 0.1705], ["Ti", 0.2276, 0.2512, 0.3006], ["Ti", 0.014, 0.1151, 0.6383], ["O", 0.3862, 0.2647, 0.3428], ["O", 0.6318, 0.4267, 0.7138], ["O", 0.9834, 0.8087, 0.1014], ["O", 0.3036, 0.7852, 0.2437], ["O", 0.5023, 0.4815, 0.9635], ["Ti", 0.6675, 0.4857, 0.541], ["O", 0.7143, 0.2139, 0.7294], ["Ti", 0.4432, 0.1685, 0.1987], ["Sc", 0.3913, 0.5532, 0.075], ["O", 0.1912, 0.8592, 0.0529], ["Ti", 0.6236, 0.4961, 0.8644], ["O", 0.4117, 0.2849, 0.6806], ["Ti", 0.6208, 0.7864, 0.5128], ["O", 0.7459, 0.7223, 0.4177], ["O", 0.1971, 0.7145, 0.6169], ["O", 0.1551, 0.3843, 0.2945], ["Ti", 0.5692, 0.0109, 0.9472], ["O", 0.5132, 0.1195, 0.8131], ["O", 0.2879, 0.5225, 0.5017], ["Ti", 0.0444, 0.8578, 0.9373], ["O", 0.2485, 0.4285, 0.0761], ["O", 0.9747, 0.4776, 0.111], ["O", 0.6125, 0.9261, 0.8145], ["O", 0.1779, 0.8662, 0.8384], ["O", 0.0883, 0.8813, 0.3171], ["O", 0.5649, 0.1077, 0.5757], ["O", 0.161, 0.1234, 0.3749], ["Sc", 0.2568, 0.8661, 0.6807], ["O", 0.6302, 0.5086, 0.3771], ["O", 0.8817, 0.6312, 0.2609], ["Ti", 0.5059, 0.3937, 0.3299], ["O", 0.9521, 0.1922, 0.5139], ["O", 0.915, 0.3587, 0.6799], ["O", 0.7793, 0.6812, 0.0286], ["Ti", 0.8513, 0.8784, 0.6742], ["O", 0.2748, 0.2009, 0.9019], ["O", 0.0496, 0.4255, 0.5026], ["Ti", 0.3251, 0.8174, 0.9545], ["O", 0.7164, 0.1099, 0.9814]]}, "structure_after_r2scan": {"lattice_angstrom": [[11.046, 0.211, -0.29], [0.211, 11.39, 0.017], [-0.29, 0.017, 11.095]], "sites_fractional": [["Ti", 0.1503, 0.5773, 0.5926], ["Ti", 0.6399, 0.2391, 0.6427], ["Sc", 0.9077, 0.1467, 0.043], ["O", 0.7267, 0.3087, 0.5241], ["O", 0.4904, 0.3929, 0.5075], ["Ti", 0.1564, 0.9927, 0.4011], ["O", 0.8768, 0.3061, 0.9723], ["Ti", 0.1516, 0.7966, 0.1705], ["O", 0.1127, 0.3721, 0.9069], ["O", 0.7995, 0.2287, 0.1724], ["O", 0.9077, 0.0223, 0.7078], ["O", 0.7756, 0.7139, 0.6838], ["O", 0.4412, 0.7689, 0.0158], ["Ti", 0.7195, 0.5944, 0.272], ["O", 0.1212, 0.2005, 0.708], ["O", 0.2148, 0.469, 0.7193], ["O", 0.4995, 0.8278, 0.622], ["O", 0.4474, 0.5305, 0.7546], ["O", 0.9226, 0.8254, 0.571], ["Ti", 0.3705, 0.4319, 0.6347], ["O", 0.9239, 0.8134, 0.8304], ["Ti", 0.9294, 0.6667, 0.0844], ["O", 0.9852, 0.607, 0.6988], ["O", 0.1134, 0.6439, 0.186], ["O", 0.6936, 0.9086, 0.5679], ["Ti", 0.879, 0.6455, 0.8143], ["Ti", 0.4835, 0.6913, 0.7203], ["Ti", 0.0902, 0.3568, 0.7284], ["O", 0.7681, 0.5164, 0.8444], ["Sc", 0.0409, 0.5347, 0.3098], ["Ti", 0.4051, 0.8736, 0.3214], ["O", 0.4555, 0.0094, 0.2594], ["O", 0.4097, 0.5055, 0.2565], ["O", 0.2858, 0.1539, 0.1297], ["O", 0.639, 0.8896, 0.0201], ["O", 0.5749, 0.6201, 0.5848], ["Ti", 0.6182, 0.736, 0.0141], ["O", 0.0575, 0.2218, 0.1267], ["O", 0.2597, 0.5834, 0.0094], ["Ti", 0.8908, 0.6732, 0.5509], ["Ti", 0.5525, 0.9898, 0.6593], ["O", 0.3036, 0.9155, 0.4427], ["O", 0.9059, 0.4029, 0.3449], ["O", 0.5954, 0.6877, 0.8411], ["Ti", 0.8742, 0.3739, 0.1789], ["Ti", 0.1315, 0.4976, 0.0193], ["O", 0.3572, 0.7749, 0.7829], ["Ti", 0.9011, 0.3581, 0.5103], ["O", 0.3717, 0.0185, 0.6689], ["O", 0.526, 0.1426, 0.0516], ["Ti", 0.3705, 0.1448, 0.7741], ["O", 0.6124, 0.6804, 0.179], ["O", 0.5605, 0.2888, 0.2115], ["O", 0.8151, 0.5035, 0.5543], ["O", 0.6353, 0.3478, 0.9391], ["Ti", 0.1815, 0.2451, 0.0128], ["Ti", 0.6503, 0.2482, 0.0729], ["O", 0.0261, 0.6207, 0.4661], ["O", 0.534, 0.7946, 0.3835], ["O", 0.4283, 0.985, 0.9076], ["O", 0.0036, 0.6019, 0.9433], ["O", 0.0136, 0.0377, 0.9522], ["O", 0.1101, 0.9881, 0.5587], ["Ti", 0.7981, 0.344, 0.8313], ["O", 0.7438, 0.4661, 0.1605], ["Ti", 0.2014, 0.2688, 0.2603], ["Ti", 0.0141, 0.1045, 0.628], ["O", 0.37, 0.2643, 0.3139], ["O", 0.6285, 0.396, 0.7081], ["O", 0.9952, 0.8114, 0.0699], ["O", 0.3213, 0.7706, 0.2232], ["O", 0.5356, 0.5523, 0.0049], ["Ti", 0.6518, 0.4734, 0.5426], ["O", 0.7576, 0.2056, 0.7519], ["Ti", 0.4372, 0.1562, 0.1949], ["Sc", 0.4048, 0.6202, 0.1167], ["O", 0.2027, 0.8629, 0.0266], ["Ti", 0.5939, 0.5, 0.8685], ["O", 0.3662, 0.2785, 0.6799], ["Ti", 0.6303, 0.7678, 0.5177], ["O", 0.7535, 0.6899, 0.4312], ["O", 0.2032, 0.7193, 0.6063], ["O", 0.1485, 0.3925, 0.3305], ["Ti", 0.6061, 0.0237, 0.9277], ["O", 0.5388, 0.1311, 0.7865], ["O", 0.2835, 0.5152, 0.5176], ["Ti", 0.0542, 0.8937, 0.9176], ["O", 0.229, 0.3705, 0.1054], ["O", 0.994, 0.4753, 0.129], ["O", 0.669, 0.9477, 0.7877], ["O", 0.1758, 0.9115, 0.8093], ["O", 0.0973, 0.8983, 0.2824], ["O", 0.5769, 0.1097, 0.5607], ["O", 0.165, 0.1368, 0.354], ["Sc", 0.2548, 0.878, 0.648], ["O", 0.6342, 0.4876, 0.3691], ["O", 0.8765, 0.6406, 0.2414], ["Ti", 0.4869, 0.3914, 0.3305], ["O", 0.9401, 0.1952, 0.5148], ["O", 0.9234, 0.3552, 0.729], ["O", 0.7876, 0.6903, 0.9979], ["Ti", 0.8263, 0.8862, 0.6919], ["O", 0.2766, 0.1853, 0.8963], ["O", 0.053, 0.4061, 0.5638], ["Ti", 0.3352, 0.8637, 0.9213], ["O", 0.7316, 0.1127, 0.9882]]}, "run_times": ["r²SCAN and HSE06 on the channel's crystal in our DFT code (8 atoms): 46 s on 16 vCPUs (Intel Xeon).", "melt and quench of the insulator on the channel with PET-MAD, 10 runs (230 atoms): 1,142 to 4,284 s each on 16 vCPUs (AMD EPYC).", "r²SCAN relaxation of the stack in our DFT code, 10 runs (230 atoms): 232 to 884 s each on 16 vCPUs (AMD EPYC, Intel Xeon).", "melt, quench and vibrations of the glass with PET-MAD, on its energy's gradient, 6 runs (106 atoms): 3,785 to 3,989 s each on 4 vCPUs (AMD EPYC).", "r²SCAN relaxation of the glass in our DFT code, 6 runs (106 atoms): 157 to 917 s each on 16 vCPUs (AMD EPYC, Intel Xeon).", "levels of the glass in our DFT code, once with HSE06 and twice with dielectric-dependent PBE0, 6 runs (106 atoms): 268 to 999 s each on 16 vCPUs (AMD EPYC, Intel Xeon)."]}